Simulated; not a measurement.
{"formula": "ZnGaPS", "space_group": "R3m", "property": "a calculation that gave no result", "of": {"calculation": "a switching path"}, "method": {"name": "a switching path, for the crystal as relaxed in r²SCAN", "program": "The DFT code for the ground state"}, "notes": ["The remaining notes are on the crystal's structure and ground state.", "The gap in r²SCAN is typically 20 to 30% too narrow, by our tests."], "structure": {"cell": {"a": 3.834, "c": 18.836}, "sites": [["Zn", "3a", 0, 0, 0], ["Ga", "3a", 0, 0, 0.4972], ["P", "3a", 0, 0, 0.1242], ["S", "3a", 0, 0, 0.6218]], "relaxed_in": "r²SCAN", "starting_structure": "a calculated one from the Materials Project"}, "ground_state": {"method": "r²SCAN", "program": "dft", "energy_above_hull_meV_per_atom": 25, "magnetic_order": "none"}, "notes_on_the_results": {"notes": ["The polarisation would be the change from a reference, a non-polar structure halfway to the reversed crystal, and each one that DFT was given couldn't be relaxed, or changed too far as it relaxed. The search found only far references, which take a large shear, or a shift of over 1.2 Å for some atom or 0.56 Å as a root mean square. A real crystal may well not switch by so long a route."]}, "run_times": {"this_calculation": ["r²SCAN relaxation, 2 runs (4 atoms): 12 s (576 k-points, 6 steps) and 15 s (108 k-points, 13 steps) on 4 vCPUs (AMD EPYC).", "r²SCAN relaxation (4 atoms, 3,042 k-points, 4 steps): 12 s on 16 vCPUs (AMD EPYC).", "Together these used 5.0 vCPU-minutes."]}}